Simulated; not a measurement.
{"formula": "BaMgGe", "space_group": "P4/nmm", "property": "vacancy", "of": {"defect": "Ge vacancy", "charge": 0}, "method": {"name": "r²SCAN supercell, relaxed in a fixed cell", "program": "dft", "known_error": "In 25 pure metals the vacancy's energy was 0.3 eV from the measured one on average and up to 1.1 eV off; no alloy or metallic compound was checked, and of magnetic compounds only two oxides, whose O vacancies were 0.3 and 0.9 eV too high."}, "notes": ["It is in a supercell of 48 atoms that repeats every 12.2 Å.", "Its cell was run without spin, so no moment was looked for. The defect shifts the Fermi level of so small a cell, so the energy can lie 0.5 eV above a lone defect's.", "In the compound the chemical potential of Ge is at most its element's, and wherever it is lower, the vacancy costs less by as much."], "caution": "The crystal's structure or ground state is in some doubt; see the notes after the results.", "structure": {"origin_choice": 2, "cell": {"a": 4.675, "c": 7.899}, "sites": [["Ba", "2c", 0.25, 0.25, 0.3379], ["Mg", "2a", 0.75, 0.25, 0], ["Ge", "2c", 0.25, 0.25, 0.795]], "relaxed_in": "r²SCAN", "starting_structure": "a measured one from the Crystallography Open Database"}, "values": {"formation_energy_with_its_atom_put_in_its_element_eV": 2.77, "the_same_with_no_atom_moved_eV": 3.0, "element_as": "Ge (space group Fd-3m)", "change_of_net_moment_muB": null}, "ground_state": {"method": "r²SCAN", "program": "dft", "energy_above_hull_meV_per_atom": 0, "magnetic_order": "none"}, "notes_on_the_results": {"notes": ["Relaxing moves the nearest atoms: 4 Mg by 0.07 Å outwards.", "A learned potential (PET-OMat) gave DFT its first guess, and found no other low minimum by pushing the atoms around this vacancy.", "The remaining notes are on the crystal's structure and ground state.", "Learned potentials relaxed some other structures of this formula and put them higher, and DFT didn't calculate them, so one may still be lower."]}, "run_times": {"this_property": ["The learned potential PET-OMat, relaxations of a supercell with a vacancy (47 atoms, 1 defect position): 27 s on 16 vCPUs (AMD EPYC).", "r²SCAN relaxation in a fixed cell, 2 runs (16 k-points): 22 s (48 atoms, 4 steps) and 27 s (47 atoms, 5 steps) on 16 vCPUs (AMD EPYC).", "r²SCAN single point, 2 runs (6 atoms): 6 s (128 k-points) and 17 s (1,000 k-points) on 4 vCPUs (AMD EPYC).", "r²SCAN single point, 2 runs (47 atoms): 18 s (16 k-points) and 52 s (5×5×5 k-mesh) on 16 vCPUs (AMD EPYC).", "Together these used 40 vCPU-minutes.", "Its runs, timed or not, include those on the perfect crystal, but not any shared ones behind its element's energy."]}}